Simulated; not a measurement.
{"material": "amorphous Sr₀.₆Ca₀.₄O₁ on GaN", "family": "amorphous insulators on GaN and silicon carbide", "design": {"channel": "GaN", "host": "Sr", "guest": "Ca", "share": 0.4, "nitrogen": 0}, "what": "one periodic stack of amorphous Sr₀.₆Ca₀.₄O₁ and GaN(0001), with two interfaces", "formula": "Ca22Ga120Sr33H18N120O64", "method": "Quenched from the melt with the learned potential PET-MAD, and partly relaxed in r²SCAN with the channel's inner planes held. The barriers use this stack's line-up, HSE06 edges for the channel, and dielectric-dependent PBE0 edges for the vibrating glass. The channel is two mirrored halves, whose backs are capped with hydrogen and face each other across a gap.", "check_against_measurements": {"summary": "Barriers for holes were compared with 18 photoemission values from three groups, mostly of simple oxides on GaN. A change of insulator within one group's values was 0.63 eV off, against 1.03 eV for predicting no change, but among the metal oxides alone it was hardly better than predicting no change. Barriers for electrons failed the same check (1.6 eV off, no better than no change), and oxynitrides, the interface's own dipole and the other properties are unchecked.", "properties": {"barrier for holes": {"bar": "missed, with an error in a change of 0.63 eV, where 0.5 was allowed and predicting no change gives 1.03", "least_change_taken_as_resolved": "0.65 eV"}}, "failed": {"barrier for electrons": "an error in a change of 1.63 eV, against a bar of 0.50 and 1.60 for predicting no change"}}, "known_limit": "Against 12 measured cases on GaN and SiC, ten of this method's conduction edges were within about 0.8 eV, as often high as low. MgO's was about 3 eV too low, and that of an oxide of Al and Ti 1.5 eV too high. So a change in the barrier for electrons between insulators was no better than predicting none.", "caveats": ["By our own rule, a cell is partly crystallised if its cations' strongest Bragg peak is over half a perfect crystal's. Glassy ones have 0.15 to 0.4 of it, and some lie between.", "The hybrid's gaps of these glasses can miss those of real films by about 2 eV either way. Silica's is 9.9 eV against a measured 8.9 (Afanas'ev and Stesmans, 2000), and MgO's barriers on GaN are 2.3 eV for holes and 0.1 for electrons, against a measured 1.2 and 2.8 (Supardan and colleagues, 2019)."], "quench_ps": 13.8, "partly_crystallised": false, "strongest_bragg_peak_of_the_cations": 0.242, "barriers_ev": {"electrons": 0.86, "holes": 0.251}, "r2scan_gap_at_one_k_point_ev": 1.722, "largest_force_left_ev_angstrom": 0.069, "structure_from_learned_potential": {"lattice_angstrom": [[9.567, 5.524, 0.0], [-9.567, 5.524, 0.0], [0.0, 0.0, 54.591]], "sites_fractional": [["Ga", 0.0202, 0.5046, 0.514], ["Ga", 0.1564, 0.8203, 0.5123], ["Ga", 0.9984, 0.9958, 0.5153], ["Ga", 0.1629, 0.343, 0.5098], ["Ga", 0.3184, 0.6503, 0.5134], ["Ga", 0.3284, 0.172, 0.514], ["Ga", 0.5039, 0.4964, 0.5168], ["Ga", 0.6588, 0.8375, 0.5187], ["Ga", 0.4903, 0.0065, 0.5157], ["Ga", 0.6846, 0.3415, 0.5159], ["Ga", 0.8326, 0.6682, 0.5044], ["Ga", 0.8309, 0.1643, 0.517], ["N", 0.1696, 0.6671, 0.4992], ["N", 0.3205, 0.9985, 0.5024], ["N", 0.1587, 0.1697, 0.5021], ["N", 0.3419, 0.4982, 0.5016], ["N", 0.489, 0.8301, 0.5051], ["N", 0.5086, 0.3339, 0.5036], ["N", 0.6636, 0.6696, 0.5038], ["N", 0.8284, 0.9956, 0.5041], ["N", 0.6663, 0.1661, 0.5035], ["N", 0.8475, 0.5062, 0.5018], ["N", 0.9995, 0.8351, 0.5], ["N", 0.9905, 0.3288, 0.5012], ["Ga", 0.1668, 0.6667, 0.4648], ["Ga", 0.3324, 0.0001, 0.4668], ["Ga", 0.1655, 0.1661, 0.4663], ["Ga", 0.3354, 0.5004, 0.4658], ["Ga", 0.4986, 0.8336, 0.4679], ["Ga", 0.5016, 0.3334, 0.4675], ["Ga", 0.6622, 0.6675, 0.4664], ["Ga", 0.8324, 0.9995, 0.4679], ["Ga", 0.6669, 0.1663, 0.4675], ["Ga", 0.8348, 0.4973, 0.4656], ["Ga", 0.003, 0.8366, 0.4648], ["Ga", 0.9971, 0.3318, 0.4658], ["N", 0.0, 0.5, 0.4547], ["N", 0.1667, 0.8333, 0.4547], ["N", 0.0, 0.0, 0.4547], ["N", 0.1667, 0.3333, 0.4547], ["N", 0.3333, 0.6667, 0.4547], ["N", 0.3333, 0.1667, 0.4547], ["N", 0.5, 0.5, 0.4547], ["N", 0.6667, 0.8333, 0.4547], ["N", 0.5, 0.0, 0.4547], ["N", 0.6667, 0.3333, 0.4547], ["N", 0.8333, 0.6667, 0.4547], ["N", 0.8333, 0.1667, 0.4547], ["Ga", 0.0, 0.5, 0.4188], ["Ga", 0.1667, 0.8333, 0.4188], ["Ga", 0.0, 0.0, 0.4188], ["Ga", 0.1667, 0.3333, 0.4188], ["Ga", 0.3333, 0.6667, 0.4188], ["Ga", 0.3333, 0.1667, 0.4188], ["Ga", 0.5, 0.5, 0.4188], ["Ga", 0.6667, 0.8333, 0.4188], ["Ga", 0.5, 0.0, 0.4188], ["Ga", 0.6667, 0.3333, 0.4188], ["Ga", 0.8333, 0.6667, 0.4188], ["Ga", 0.8333, 0.1667, 0.4188], ["N", 0.1667, 0.6667, 0.4071], ["N", 0.3333, 1.0, 0.4071], ["N", 0.1667, 0.1667, 0.4071], ["N", 0.3333, 0.5, 0.4071], ["N", 0.5, 0.8333, 0.4071], ["N", 0.5, 0.3333, 0.4071], ["N", 0.6667, 0.6667, 0.4071], ["N", 0.8333, 1.0, 0.4071], ["N", 0.6667, 0.1667, 0.4071], ["N", 0.8333, 0.5, 0.4071], ["N", 0.0, 0.8333, 0.4071], ["N", 1.0, 0.3333, 0.4071], ["Ga", 0.1667, 0.6667, 0.3712], ["Ga", 0.3333, 1.0, 0.3712], ["Ga", 0.1667, 0.1667, 0.3712], ["Ga", 0.3333, 0.5, 0.3712], ["Ga", 0.5, 0.8333, 0.3712], ["Ga", 0.5, 0.3333, 0.3712], ["Ga", 0.6667, 0.6667, 0.3712], ["Ga", 0.8333, 1.0, 0.3712], ["Ga", 0.6667, 0.1667, 0.3712], ["Ga", 0.8333, 0.5, 0.3712], ["Ga", 0.0, 0.8333, 0.3712], ["Ga", 1.0, 0.3333, 0.3712], ["N", 0.0, 0.5, 0.3595], ["N", 0.1667, 0.8333, 0.3595], ["N", 0.0, 0.0, 0.3595], ["N", 0.1667, 0.3333, 0.3595], ["N", 0.3333, 0.6667, 0.3595], ["N", 0.3333, 0.1667, 0.3595], ["N", 0.5, 0.5, 0.3595], ["N", 0.6667, 0.8333, 0.3595], ["N", 0.5, 0.0, 0.3595], ["N", 0.6667, 0.3333, 0.3595], ["N", 0.8333, 0.6667, 0.3595], ["N", 0.8333, 0.1667, 0.3595], ["Ga", 0.0, 0.5, 0.3237], ["Ga", 0.1667, 0.8333, 0.3237], ["Ga", 0.0, 0.0, 0.3237], ["Ga", 0.1667, 0.3333, 0.3237], ["Ga", 0.3333, 0.6667, 0.3237], ["Ga", 0.3333, 0.1667, 0.3237], ["Ga", 0.5, 0.5, 0.3237], ["Ga", 0.6667, 0.8333, 0.3237], ["Ga", 0.5, 0.0, 0.3237], ["Ga", 0.6667, 0.3333, 0.3237], ["Ga", 0.8333, 0.6667, 0.3237], ["Ga", 0.8333, 0.1667, 0.3237], ["N", 0.1667, 0.6667, 0.3119], ["N", 0.3333, 1.0, 0.3119], ["N", 0.1667, 0.1667, 0.3119], ["N", 0.3333, 0.5, 0.3119], ["N", 0.5, 0.8333, 0.3119], ["N", 0.5, 0.3333, 0.3119], ["N", 0.6667, 0.6667, 0.3119], ["N", 0.8333, 1.0, 0.3119], ["N", 0.6667, 0.1667, 0.3119], ["N", 0.8333, 0.5, 0.3119], ["N", 0.0, 0.8333, 0.3119], ["N", 1.0, 0.3333, 0.3119], ["H", 0.3333, 1.0, 0.2933], ["H", 0.1667, 0.1667, 0.2933], ["H", 0.3333, 0.5, 0.2933], ["H", 0.5, 0.8333, 0.2933], ["H", 0.6667, 0.6667, 0.2933], ["H", 0.6667, 0.1667, 0.2933], ["H", 0.8333, 0.5, 0.2933], ["H", 0.0, 0.8333, 0.2933], ["H", 1.0, 0.3333, 0.2933], ["Ga", 0.0029, 0.5069, 0.9975], ["Ga", 0.1751, 0.8399, 0.998], ["Ga", 0.9913, 0.9936, 0.9975], ["Ga", 0.1622, 0.3297, 0.998], ["Ga", 0.3372, 0.6712, 0.9988], ["Ga", 0.3436, 0.1684, 0.9973], ["Ga", 0.5033, 0.5054, 0.9977], ["Ga", 0.6686, 0.841, 0.0073], ["Ga", 0.5187, 0.0024, 0.0039], ["Ga", 0.6675, 0.3362, 0.998], ["Ga", 0.8338, 0.6671, 0.0097], ["Ga", 0.8131, 0.1565, 0.0006], ["N", 0.1699, 0.6707, 0.0111], ["N", 0.3446, 0.0023, 0.0108], ["N", 0.1662, 0.1593, 0.0092], ["N", 0.3329, 0.4998, 0.0104], ["N", 0.4989, 0.8295, 0.0146], ["N", 0.5033, 0.3402, 0.0107], ["N", 0.667, 0.671, 0.0128], ["N", 0.8375, 0.0052, 0.0132], ["N", 0.6673, 0.1796, 0.0147], ["N", 0.833, 0.4994, 0.012], ["N", 0.003, 0.8354, 0.0118], ["N", 0.9908, 0.3298, 0.0093], ["Ga", 0.1672, 0.6673, 0.0467], ["Ga", 0.3344, 0.0011, 0.047], ["Ga", 0.1676, 0.1664, 0.0459], ["Ga", 0.333, 0.4998, 0.0464], ["Ga", 0.4972, 0.832, 0.0496], ["Ga", 0.5004, 0.3337, 0.0465], ["Ga", 0.6634, 0.665, 0.0494], ["Ga", 0.8367, 0.0031, 0.0487], ["Ga", 0.6674, 0.169, 0.049], ["Ga", 0.8332, 0.4953, 0.0482], ["Ga", 0.0044, 0.8375, 0.0481], ["Ga", 0.9995, 0.3334, 0.0462], ["N", 0.0, 0.5, 0.0593], ["N", 0.1667, 0.8333, 0.0593], ["N", 0.0, 0.0, 0.0593], ["N", 0.1667, 0.3333, 0.0593], ["N", 0.3333, 0.6667, 0.0593], ["N", 0.3333, 0.1667, 0.0593], ["N", 0.5, 0.5, 0.0593], ["N", 0.6667, 0.8333, 0.0593], ["N", 0.5, 0.0, 0.0593], ["N", 0.6667, 0.3333, 0.0593], ["N", 0.8333, 0.6667, 0.0593], ["N", 0.8333, 0.1667, 0.0593], ["Ga", 0.0, 0.5, 0.0951], ["Ga", 0.1667, 0.8333, 0.0951], ["Ga", 0.0, 0.0, 0.0951], ["Ga", 0.1667, 0.3333, 0.0951], ["Ga", 0.3333, 0.6667, 0.0951], ["Ga", 0.3333, 0.1667, 0.0951], ["Ga", 0.5, 0.5, 0.0951], ["Ga", 0.6667, 0.8333, 0.0951], ["Ga", 0.5, 0.0, 0.0951], ["Ga", 0.6667, 0.3333, 0.0951], ["Ga", 0.8333, 0.6667, 0.0951], ["Ga", 0.8333, 0.1667, 0.0951], ["N", 0.1667, 0.6667, 0.1069], ["N", 0.3333, 1.0, 0.1069], ["N", 0.1667, 0.1667, 0.1069], ["N", 0.3333, 0.5, 0.1069], ["N", 0.5, 0.8333, 0.1069], ["N", 0.5, 0.3333, 0.1069], ["N", 0.6667, 0.6667, 0.1069], ["N", 0.8333, 1.0, 0.1069], ["N", 0.6667, 0.1667, 0.1069], ["N", 0.8333, 0.5, 0.1069], ["N", 0.0, 0.8333, 0.1069], ["N", 1.0, 0.3333, 0.1069], ["Ga", 0.1667, 0.6667, 0.1427], ["Ga", 0.3333, 1.0, 0.1427], ["Ga", 0.1667, 0.1667, 0.1427], ["Ga", 0.3333, 0.5, 0.1427], ["Ga", 0.5, 0.8333, 0.1427], ["Ga", 0.5, 0.3333, 0.1427], ["Ga", 0.6667, 0.6667, 0.1427], ["Ga", 0.8333, 1.0, 0.1427], ["Ga", 0.6667, 0.1667, 0.1427], ["Ga", 0.8333, 0.5, 0.1427], ["Ga", 0.0, 0.8333, 0.1427], ["Ga", 1.0, 0.3333, 0.1427], ["N", 0.0, 0.5, 0.1545], ["N", 0.1667, 0.8333, 0.1545], ["N", 0.0, 0.0, 0.1545], ["N", 0.1667, 0.3333, 0.1545], ["N", 0.3333, 0.6667, 0.1545], ["N", 0.3333, 0.1667, 0.1545], ["N", 0.5, 0.5, 0.1545], ["N", 0.6667, 0.8333, 0.1545], ["N", 0.5, 0.0, 0.1545], ["N", 0.6667, 0.3333, 0.1545], ["N", 0.8333, 0.6667, 0.1545], ["N", 0.8333, 0.1667, 0.1545], ["Ga", 0.0, 0.5, 0.1903], ["Ga", 0.1667, 0.8333, 0.1903], ["Ga", 0.0, 0.0, 0.1903], ["Ga", 0.1667, 0.3333, 0.1903], ["Ga", 0.3333, 0.6667, 0.1903], ["Ga", 0.3333, 0.1667, 0.1903], ["Ga", 0.5, 0.5, 0.1903], ["Ga", 0.6667, 0.8333, 0.1903], ["Ga", 0.5, 0.0, 0.1903], ["Ga", 0.6667, 0.3333, 0.1903], ["Ga", 0.8333, 0.6667, 0.1903], ["Ga", 0.8333, 0.1667, 0.1903], ["N", 0.1667, 0.6667, 0.202], ["N", 0.3333, 1.0, 0.202], ["N", 0.1667, 0.1667, 0.202], ["N", 0.3333, 0.5, 0.202], ["N", 0.5, 0.8333, 0.202], ["N", 0.5, 0.3333, 0.202], ["N", 0.6667, 0.6667, 0.202], ["N", 0.8333, 1.0, 0.202], ["N", 0.6667, 0.1667, 0.202], ["N", 0.8333, 0.5, 0.202], ["N", 0.0, 0.8333, 0.202], ["N", 1.0, 0.3333, 0.202], ["H", 0.3333, 1.0, 0.2207], ["H", 0.1667, 0.1667, 0.2207], ["H", 0.3333, 0.5, 0.2207], ["H", 0.5, 0.8333, 0.2207], ["H", 0.6667, 0.6667, 0.2207], ["H", 0.6667, 0.1667, 0.2207], ["H", 0.8333, 0.5, 0.2207], ["H", 0.0, 0.8333, 0.2207], ["H", 1.0, 0.3333, 0.2207], ["O", 0.7477, 0.3991, 0.5476], ["Ca", 0.8812, 0.5021, 0.6894], ["Sr", 0.9766, 0.5119, 0.8748], ["O", 0.1697, 0.5051, 0.5369], ["O", 0.7223, 0.491, 0.7191], ["O", 0.9231, 0.0973, 0.724], ["O", 0.4687, 0.4041, 0.7718], ["O", 0.5757, 0.3126, 0.8209], ["O", 0.5358, 0.7039, 0.8142], ["O", 0.6498, 0.2076, 0.5975], ["O", 0.3641, 0.2603, 0.6025], ["Sr", 0.0362, 0.8655, 0.7512], ["O", 0.9746, 0.4195, 0.7707], ["Sr", 0.6493, 0.8834, 0.7134], ["O", 0.4133, 0.5919, 0.8631], ["O", 0.6209, 0.9646, 0.8569], ["O", 0.984, 0.3406, 0.899], ["O", 0.1131, 0.9462, 0.7067], ["O", 0.1917, 0.1015, 0.7633], ["Sr", 0.6704, 0.8692, 0.9453], ["Ca", 0.9159, 0.7169, 0.6221], ["O", 0.843, 0.6404, 0.6623], ["O", 0.6846, 0.4213, 0.9096], ["O", 0.5052, 0.4948, 0.5502], ["Ca", 0.3143, 0.6121, 0.8302], ["Sr", 0.4797, 0.4701, 0.8125], ["O", 0.7868, 0.7501, 0.5937], ["Sr", 0.8315, 0.5318, 0.8225], ["O", 0.9805, 0.6635, 0.9157], ["Sr", 0.2911, 0.1815, 0.671], ["O", 0.3798, 0.1766, 0.9642], ["O", 0.0734, 0.5635, 0.8299], ["O", 0.7938, 0.1349, 0.803], ["Sr", 0.5935, 0.053, 0.6656], ["O", 0.4956, 0.6365, 0.7036], ["O", 0.9508, 0.572, 0.5943], ["Ca", 0.5646, 0.6605, 0.5776], ["Sr", 0.1671, 0.1395, 0.9455], ["O", 0.4039, 0.9291, 0.7933], ["O", 0.4628, 0.0452, 0.5471], ["O", 0.4296, 0.1071, 0.6489], ["Sr", 0.2825, 0.4032, 0.6251], ["O", 0.3482, 0.5725, 0.5929], ["O", 0.2028, 0.7669, 0.7461], ["Ca", 0.9225, 0.2088, 0.6906], ["O", 0.4836, 0.9759, 0.7063], ["O", 0.1225, 0.2742, 0.6678], ["O", 0.7764, 0.3099, 0.8576], ["O", 0.447, 0.4093, 0.6525], ["Sr", 0.4318, 0.1696, 0.7839], ["O", 0.9248, 0.9474, 0.9657], ["Ca", 0.8561, 0.3293, 0.5789], ["Sr", 0.2367, 0.4169, 0.891], ["Sr", 0.876, 0.0018, 0.5727], ["Sr", 0.7691, 0.1316, 0.8874], ["O", 0.6408, 0.8467, 0.5523], ["O", 0.1039, 0.5489, 0.6995], ["Sr", 0.5961, 0.3564, 0.8685], ["Sr", 0.8099, 0.1582, 0.7583], ["Sr", 0.8727, 0.6548, 0.5616], ["O", 0.3798, 0.7153, 0.9668], ["Ca", 0.1625, 0.1598, 0.7244], ["Sr", 0.9341, 0.8803, 0.6769], ["Ca", 0.477, 0.4764, 0.7334], ["Sr", 0.1531, 0.7193, 0.7911], ["Sr", 0.5737, 0.3214, 0.6279], ["O", 0.3313, 0.3328, 0.9209], ["O", 0.0056, 0.9485, 0.5472], ["O", 0.9219, 0.6783, 0.7843], ["O", 0.5968, 0.0113, 0.9212], ["O", 0.0027, 0.5548, 0.9658], ["O", 0.6036, 0.1971, 0.7531], ["O", 0.758, 0.5998, 0.858], ["O", 0.0603, 0.9553, 0.6387], ["O", 0.3006, 0.6152, 0.9147], ["Ca", 0.5761, 0.236, 0.7136], ["O", 0.657, 0.0266, 0.9779], ["Ca", 0.2319, 0.3179, 0.7723], ["Sr", 0.9641, 0.1104, 0.6353], ["O", 0.8578, 0.1792, 0.5498], ["Ca", 0.9992, 0.3492, 0.8092], ["Ca", 0.1265, 0.5302, 0.7401], ["O", 0.2937, 0.8981, 0.5925], ["Ca", 0.5356, 0.096, 0.9518], ["O", 0.1148, 0.7526, 0.5441], ["Ca", 0.5971, 0.8997, 0.7953], ["Ca", 0.6489, 0.1413, 0.8304], ["Sr", 0.2342, 0.8177, 0.7018], ["Ca", 0.5303, 0.3754, 0.9405], ["Sr", 0.8707, 0.4036, 0.9329], ["O", 0.0335, 0.2366, 0.5983], ["O", 0.6205, 0.9112, 0.7552], ["Sr", 0.2026, 0.7162, 0.9394], ["Sr", 0.4873, 0.7961, 0.8925], ["Sr", 0.7633, 0.4602, 0.761], ["O", 0.2984, 0.1899, 0.5463], ["Sr", 0.5366, 0.9787, 0.5805], ["Sr", 0.9301, 0.7318, 0.954], ["Sr", 0.5186, 0.2823, 0.5666], ["Ca", 0.444, 0.9455, 0.7503], ["Ca", 0.2666, 0.4743, 0.693], ["O", 0.2278, 0.4043, 0.8093], ["Sr", 0.6094, 0.5385, 0.6814], ["Ca", 0.2251, 0.9718, 0.5593], ["O", 0.4, 0.2915, 0.7078], ["O", 0.7911, 0.0023, 0.67], ["Sr", 0.6599, 0.7646, 0.8512], ["O", 0.1622, 0.3269, 0.9652], ["O", 0.2352, 0.4035, 0.7342], ["O", 0.5483, 0.549, 0.9653], ["O", 0.7001, 0.7927, 0.9056], ["Sr", 0.1879, 0.6552, 0.5795], ["Ca", 0.3403, 0.5117, 0.947], ["Sr", 0.2371, 0.3435, 0.5684], ["Ca", 0.7869, 0.6507, 0.8982], ["O", 0.1652, 0.8745, 0.9657], ["O", 0.7521, 0.271, 0.6851], ["O", 0.6829, 0.3189, 0.9649], ["Ca", 0.2714, 0.0347, 0.619]]}, "structure_after_r2scan": {"lattice_angstrom": [[9.567, 5.524, 0.0], [-9.567, 5.524, 0.0], [0.0, 0.0, 54.591]], "sites_fractional": [["Ga", 0.0185, 0.5029, 0.514], ["Ga", 0.1564, 0.8168, 0.5124], ["Ga", 1.0, 0.9957, 0.5156], ["Ga", 0.1636, 0.3457, 0.511], ["Ga", 0.3204, 0.6485, 0.513], ["Ga", 0.3283, 0.1693, 0.5139], ["Ga", 0.506, 0.493, 0.5165], ["Ga", 0.6583, 0.8339, 0.5183], ["Ga", 0.4904, 0.0032, 0.5157], ["Ga", 0.6837, 0.3371, 0.5158], ["Ga", 0.8339, 0.669, 0.505], ["Ga", 0.8343, 0.1628, 0.517], ["N", 0.1699, 0.6639, 0.4992], ["N", 0.3205, 0.9955, 0.5024], ["N", 0.1595, 0.1711, 0.5025], ["N", 0.3442, 0.497, 0.5014], ["N", 0.4898, 0.8287, 0.5048], ["N", 0.5088, 0.3302, 0.5032], ["N", 0.664, 0.6678, 0.5034], ["N", 0.829, 0.9929, 0.5041], ["N", 0.6673, 0.1628, 0.5035], ["N", 0.8461, 0.5053, 0.502], ["N", 0.0012, 0.8347, 0.5002], ["N", 0.9908, 0.3286, 0.501], ["Ga", 0.167, 0.6664, 0.4649], ["Ga", 0.3323, 0.9998, 0.4669], ["Ga", 0.1654, 0.1668, 0.4668], ["Ga", 0.3354, 0.5, 0.466], ["Ga", 0.4987, 0.8334, 0.4679], ["Ga", 0.5015, 0.3329, 0.4674], ["Ga", 0.6623, 0.6673, 0.4665], ["Ga", 0.8325, 0.9991, 0.468], ["Ga", 0.6672, 0.1658, 0.4677], ["Ga", 0.8347, 0.4974, 0.4659], ["Ga", 0.0029, 0.8367, 0.465], ["Ga", 0.9974, 0.3317, 0.4659], ["N", 0.0, 0.5, 0.4547], ["N", 0.1667, 0.8333, 0.4547], ["N", 0.0, 0.0, 0.4547], ["N", 0.1667, 0.3333, 0.4547], ["N", 0.3333, 0.6667, 0.4547], ["N", 0.3333, 0.1667, 0.4547], ["N", 0.5, 0.5, 0.4547], ["N", 0.6667, 0.8333, 0.4547], ["N", 0.5, 0.0, 0.4547], ["N", 0.6667, 0.3333, 0.4547], ["N", 0.8333, 0.6667, 0.4547], ["N", 0.8333, 0.1667, 0.4547], ["Ga", 0.0, 0.5, 0.4188], ["Ga", 0.1667, 0.8333, 0.4188], ["Ga", 0.0, 0.0, 0.4188], ["Ga", 0.1667, 0.3333, 0.4188], ["Ga", 0.3333, 0.6667, 0.4188], ["Ga", 0.3333, 0.1667, 0.4188], ["Ga", 0.5, 0.5, 0.4188], ["Ga", 0.6667, 0.8333, 0.4188], ["Ga", 0.5, 0.0, 0.4188], ["Ga", 0.6667, 0.3333, 0.4188], ["Ga", 0.8333, 0.6667, 0.4188], ["Ga", 0.8333, 0.1667, 0.4188], ["N", 0.1667, 0.6667, 0.4071], ["N", 0.3333, 1.0, 0.4071], ["N", 0.1667, 0.1667, 0.4071], ["N", 0.3333, 0.5, 0.4071], ["N", 0.5, 0.8333, 0.4071], ["N", 0.5, 0.3333, 0.4071], ["N", 0.6667, 0.6667, 0.4071], ["N", 0.8333, 1.0, 0.4071], ["N", 0.6667, 0.1667, 0.4071], ["N", 0.8333, 0.5, 0.4071], ["N", 0.0, 0.8333, 0.4071], ["N", 1.0, 0.3333, 0.4071], ["Ga", 0.1667, 0.6667, 0.3712], ["Ga", 0.3333, 1.0, 0.3712], ["Ga", 0.1667, 0.1667, 0.3712], ["Ga", 0.3333, 0.5, 0.3712], ["Ga", 0.5, 0.8333, 0.3712], ["Ga", 0.5, 0.3333, 0.3712], ["Ga", 0.6667, 0.6667, 0.3712], ["Ga", 0.8333, 1.0, 0.3712], ["Ga", 0.6667, 0.1667, 0.3712], ["Ga", 0.8333, 0.5, 0.3712], ["Ga", 0.0, 0.8333, 0.3712], ["Ga", 1.0, 0.3333, 0.3712], ["N", 0.0, 0.5, 0.3595], ["N", 0.1667, 0.8333, 0.3595], ["N", 0.0, 0.0, 0.3595], ["N", 0.1667, 0.3333, 0.3595], ["N", 0.3333, 0.6667, 0.3595], ["N", 0.3333, 0.1667, 0.3595], ["N", 0.5, 0.5, 0.3595], ["N", 0.6667, 0.8333, 0.3595], ["N", 0.5, 0.0, 0.3595], ["N", 0.6667, 0.3333, 0.3595], ["N", 0.8333, 0.6667, 0.3595], ["N", 0.8333, 0.1667, 0.3595], ["Ga", 0.0, 0.5, 0.3237], ["Ga", 0.1667, 0.8333, 0.3237], ["Ga", 0.0, 0.0, 0.3237], ["Ga", 0.1667, 0.3333, 0.3237], ["Ga", 0.3333, 0.6667, 0.3237], ["Ga", 0.3333, 0.1667, 0.3237], ["Ga", 0.5, 0.5, 0.3237], ["Ga", 0.6667, 0.8333, 0.3237], ["Ga", 0.5, 0.0, 0.3237], ["Ga", 0.6667, 0.3333, 0.3237], ["Ga", 0.8333, 0.6667, 0.3237], ["Ga", 0.8333, 0.1667, 0.3237], ["N", 0.1667, 0.6667, 0.3119], ["N", 0.3333, 1.0, 0.3119], ["N", 0.1667, 0.1667, 0.3119], ["N", 0.3333, 0.5, 0.3119], ["N", 0.5, 0.8333, 0.3119], ["N", 0.5, 0.3333, 0.3119], ["N", 0.6667, 0.6667, 0.3119], ["N", 0.8333, 1.0, 0.3119], ["N", 0.6667, 0.1667, 0.3119], ["N", 0.8333, 0.5, 0.3119], ["N", 0.0, 0.8333, 0.3119], ["N", 1.0, 0.3333, 0.3119], ["H", 0.3333, 1.0, 0.2933], ["H", 0.1667, 0.1667, 0.2933], ["H", 0.3333, 0.5, 0.2933], ["H", 0.5, 0.8333, 0.2933], ["H", 0.6667, 0.6667, 0.2933], ["H", 0.6667, 0.1667, 0.2933], ["H", 0.8333, 0.5, 0.2933], ["H", 0.0, 0.8333, 0.2933], ["H", 1.0, 0.3333, 0.2933], ["Ga", 0.0021, 0.5057, 0.9975], ["Ga", 0.1743, 0.8384, 0.9976], ["Ga", 0.9907, 0.9921, 0.9978], ["Ga", 0.1627, 0.3283, 0.998], ["Ga", 0.3366, 0.6694, 0.9988], ["Ga", 0.3441, 0.1672, 0.9974], ["Ga", 0.5046, 0.5056, 0.9977], ["Ga", 0.6682, 0.8462, 0.0048], ["Ga", 0.5162, 0.9995, 0.0041], ["Ga", 0.6675, 0.3335, 0.9979], ["Ga", 0.8324, 0.6671, 0.009], ["Ga", 0.8155, 0.1558, 0.0008], ["N", 0.1692, 0.6694, 0.011], ["N", 0.3433, 0.0006, 0.0109], ["N", 0.1667, 0.1583, 0.0094], ["N", 0.3332, 0.4983, 0.0105], ["N", 0.4975, 0.8276, 0.0147], ["N", 0.5042, 0.3394, 0.0106], ["N", 0.6671, 0.6744, 0.0122], ["N", 0.8385, 0.005, 0.0134], ["N", 0.6672, 0.1762, 0.0143], ["N", 0.832, 0.499, 0.0118], ["N", 0.0031, 0.834, 0.0117], ["N", 0.9919, 0.3298, 0.0094], ["Ga", 0.1673, 0.6673, 0.0465], ["Ga", 0.3341, 0.0006, 0.0469], ["Ga", 0.1674, 0.166, 0.0459], ["Ga", 0.333, 0.4996, 0.0463], ["Ga", 0.4977, 0.8316, 0.0494], ["Ga", 0.5005, 0.3337, 0.0464], ["Ga", 0.6633, 0.6662, 0.0487], ["Ga", 0.8359, 0.0021, 0.0486], ["Ga", 0.6673, 0.1688, 0.0489], ["Ga", 0.8331, 0.4957, 0.0479], ["Ga", 0.0041, 0.837, 0.0479], ["Ga", 0.9994, 0.3332, 0.0462], ["N", 0.0, 0.5, 0.0593], ["N", 0.1667, 0.8333, 0.0593], ["N", 0.0, 0.0, 0.0593], ["N", 0.1667, 0.3333, 0.0593], ["N", 0.3333, 0.6667, 0.0593], ["N", 0.3333, 0.1667, 0.0593], ["N", 0.5, 0.5, 0.0593], ["N", 0.6667, 0.8333, 0.0593], ["N", 0.5, 0.0, 0.0593], ["N", 0.6667, 0.3333, 0.0593], ["N", 0.8333, 0.6667, 0.0593], ["N", 0.8333, 0.1667, 0.0593], ["Ga", 0.0, 0.5, 0.0951], ["Ga", 0.1667, 0.8333, 0.0951], ["Ga", 0.0, 0.0, 0.0951], ["Ga", 0.1667, 0.3333, 0.0951], ["Ga", 0.3333, 0.6667, 0.0951], ["Ga", 0.3333, 0.1667, 0.0951], ["Ga", 0.5, 0.5, 0.0951], ["Ga", 0.6667, 0.8333, 0.0951], ["Ga", 0.5, 0.0, 0.0951], ["Ga", 0.6667, 0.3333, 0.0951], ["Ga", 0.8333, 0.6667, 0.0951], ["Ga", 0.8333, 0.1667, 0.0951], ["N", 0.1667, 0.6667, 0.1069], ["N", 0.3333, 1.0, 0.1069], ["N", 0.1667, 0.1667, 0.1069], ["N", 0.3333, 0.5, 0.1069], ["N", 0.5, 0.8333, 0.1069], ["N", 0.5, 0.3333, 0.1069], ["N", 0.6667, 0.6667, 0.1069], ["N", 0.8333, 1.0, 0.1069], ["N", 0.6667, 0.1667, 0.1069], ["N", 0.8333, 0.5, 0.1069], ["N", 0.0, 0.8333, 0.1069], ["N", 1.0, 0.3333, 0.1069], ["Ga", 0.1667, 0.6667, 0.1427], ["Ga", 0.3333, 1.0, 0.1427], ["Ga", 0.1667, 0.1667, 0.1427], ["Ga", 0.3333, 0.5, 0.1427], ["Ga", 0.5, 0.8333, 0.1427], ["Ga", 0.5, 0.3333, 0.1427], ["Ga", 0.6667, 0.6667, 0.1427], ["Ga", 0.8333, 1.0, 0.1427], ["Ga", 0.6667, 0.1667, 0.1427], ["Ga", 0.8333, 0.5, 0.1427], ["Ga", 0.0, 0.8333, 0.1427], ["Ga", 1.0, 0.3333, 0.1427], ["N", 0.0, 0.5, 0.1545], ["N", 0.1667, 0.8333, 0.1545], ["N", 0.0, 0.0, 0.1545], ["N", 0.1667, 0.3333, 0.1545], ["N", 0.3333, 0.6667, 0.1545], ["N", 0.3333, 0.1667, 0.1545], ["N", 0.5, 0.5, 0.1545], ["N", 0.6667, 0.8333, 0.1545], ["N", 0.5, 0.0, 0.1545], ["N", 0.6667, 0.3333, 0.1545], ["N", 0.8333, 0.6667, 0.1545], ["N", 0.8333, 0.1667, 0.1545], ["Ga", 0.0, 0.5, 0.1903], ["Ga", 0.1667, 0.8333, 0.1903], ["Ga", 0.0, 0.0, 0.1903], ["Ga", 0.1667, 0.3333, 0.1903], ["Ga", 0.3333, 0.6667, 0.1903], ["Ga", 0.3333, 0.1667, 0.1903], ["Ga", 0.5, 0.5, 0.1903], ["Ga", 0.6667, 0.8333, 0.1903], ["Ga", 0.5, 0.0, 0.1903], ["Ga", 0.6667, 0.3333, 0.1903], ["Ga", 0.8333, 0.6667, 0.1903], ["Ga", 0.8333, 0.1667, 0.1903], ["N", 0.1667, 0.6667, 0.202], ["N", 0.3333, 1.0, 0.202], ["N", 0.1667, 0.1667, 0.202], ["N", 0.3333, 0.5, 0.202], ["N", 0.5, 0.8333, 0.202], ["N", 0.5, 0.3333, 0.202], ["N", 0.6667, 0.6667, 0.202], ["N", 0.8333, 1.0, 0.202], ["N", 0.6667, 0.1667, 0.202], ["N", 0.8333, 0.5, 0.202], ["N", 0.0, 0.8333, 0.202], ["N", 1.0, 0.3333, 0.202], ["H", 0.3333, 1.0, 0.2207], ["H", 0.1667, 0.1667, 0.2207], ["H", 0.3333, 0.5, 0.2207], ["H", 0.5, 0.8333, 0.2207], ["H", 0.6667, 0.6667, 0.2207], ["H", 0.6667, 0.1667, 0.2207], ["H", 0.8333, 0.5, 0.2207], ["H", 0.0, 0.8333, 0.2207], ["H", 1.0, 0.3333, 0.2207], ["O", 0.7471, 0.3823, 0.5475], ["Ca", 0.8732, 0.46, 0.6888], ["Sr", 0.9721, 0.4933, 0.8736], ["O", 0.1711, 0.4965, 0.5365], ["O", 0.7171, 0.4476, 0.7189], ["O", 0.9096, 0.0473, 0.7241], ["O", 0.4516, 0.3609, 0.7725], ["O", 0.5678, 0.2816, 0.8216], ["O", 0.5256, 0.6704, 0.8145], ["O", 0.645, 0.1859, 0.5966], ["O", 0.3478, 0.2169, 0.6025], ["Sr", 0.0233, 0.8259, 0.7511], ["O", 0.9671, 0.3801, 0.7706], ["Sr", 0.6398, 0.84, 0.7145], ["O", 0.4073, 0.5738, 0.8636], ["O", 0.62, 0.9417, 0.8575], ["O", 0.9832, 0.3273, 0.8993], ["O", 0.1062, 0.9088, 0.7063], ["O", 0.1816, 0.0604, 0.7637], ["Sr", 0.6699, 0.8578, 0.9444], ["Ca", 0.8994, 0.6829, 0.6226], ["O", 0.8295, 0.5984, 0.6622], ["O", 0.6789, 0.4021, 0.9098], ["O", 0.52, 0.488, 0.5496], ["Ca", 0.3049, 0.5805, 0.83], ["Sr", 0.4691, 0.436, 0.8125], ["O", 0.778, 0.7305, 0.5936], ["Sr", 0.8206, 0.4997, 0.822], ["O", 0.9753, 0.6501, 0.9155], ["Sr", 0.2783, 0.1353, 0.6721], ["O", 0.3801, 0.1694, 0.9646], ["O", 0.0648, 0.5334, 0.8297], ["O", 0.7842, 0.1033, 0.8035], ["Sr", 0.5817, 0.0077, 0.6667], ["O", 0.4851, 0.5927, 0.7044], ["O", 0.9432, 0.548, 0.5936], ["Ca", 0.5556, 0.6421, 0.5776], ["Sr", 0.1668, 0.1321, 0.9458], ["O", 0.392, 0.8905, 0.7933], ["O", 0.4604, 0.0337, 0.5473], ["O", 0.4164, 0.0603, 0.6491], ["Sr", 0.2724, 0.3635, 0.6254], ["O", 0.3348, 0.5367, 0.5926], ["O", 0.1912, 0.7273, 0.7461], ["Ca", 0.9106, 0.1649, 0.6912], ["O", 0.4745, 0.9341, 0.707], ["O", 0.1115, 0.229, 0.6687], ["O", 0.7738, 0.2875, 0.8575], ["O", 0.4331, 0.3638, 0.6529], ["Sr", 0.4214, 0.1312, 0.7845], ["O", 0.9227, 0.9418, 0.9661], ["Ca", 0.8516, 0.3117, 0.5792], ["Sr", 0.2341, 0.4046, 0.8915], ["Sr", 0.8676, 0.9843, 0.5732], ["Sr", 0.7734, 0.1147, 0.887], ["O", 0.6335, 0.8331, 0.552], ["O", 0.0956, 0.5081, 0.6996], ["Sr", 0.5915, 0.3312, 0.8685], ["Sr", 0.8009, 0.1175, 0.7588], ["Sr", 0.8648, 0.6355, 0.5619], ["O", 0.3776, 0.7079, 0.9667], ["Ca", 0.1513, 0.1187, 0.7249], ["Sr", 0.9201, 0.8375, 0.6778], ["Ca", 0.463, 0.432, 0.7342], ["Sr", 0.1449, 0.6863, 0.791], ["Sr", 0.5595, 0.2767, 0.6291], ["O", 0.3315, 0.3238, 0.9215], ["O", 0.0077, 0.947, 0.5473], ["O", 0.9111, 0.6394, 0.7838], ["O", 0.5986, 0.001, 0.921], ["O", 0.9991, 0.5485, 0.9657], ["O", 0.5944, 0.1577, 0.7537], ["O", 0.7525, 0.5739, 0.858], ["O", 0.0465, 0.9126, 0.6392], ["O", 0.2987, 0.6052, 0.9148], ["Ca", 0.5676, 0.1951, 0.7141], ["O", 0.6566, 0.0126, 0.9784], ["Ca", 0.2164, 0.2748, 0.7732], ["Sr", 0.9542, 0.0706, 0.6362], ["O", 0.8744, 0.1756, 0.5494], ["Ca", 0.9902, 0.3162, 0.8096], ["Ca", 0.1201, 0.4914, 0.7403], ["O", 0.287, 0.8712, 0.5913], ["Ca", 0.5374, 0.0862, 0.9514], ["O", 0.1091, 0.7415, 0.5437], ["Ca", 0.5874, 0.8668, 0.7958], ["Ca", 0.6426, 0.1124, 0.831], ["Sr", 0.2241, 0.7768, 0.7022], ["Ca", 0.5295, 0.366, 0.9408], ["Sr", 0.8698, 0.3944, 0.9323], ["O", 0.0248, 0.2025, 0.5994], ["O", 0.61, 0.8736, 0.7559], ["Sr", 0.1988, 0.7059, 0.939], ["Sr", 0.4851, 0.782, 0.892], ["Sr", 0.7589, 0.4198, 0.7608], ["O", 0.3009, 0.1809, 0.5462], ["Sr", 0.5278, 0.9581, 0.5805], ["Sr", 0.9278, 0.7253, 0.9535], ["Sr", 0.5173, 0.2686, 0.5672], ["Ca", 0.4331, 0.9065, 0.7505], ["Ca", 0.2565, 0.4314, 0.6934], ["O", 0.2182, 0.3707, 0.8098], ["Sr", 0.5966, 0.4914, 0.6822], ["Ca", 0.2228, 0.9614, 0.5599], ["O", 0.3929, 0.2513, 0.7081], ["O", 0.7806, 0.9612, 0.67], ["Sr", 0.651, 0.7369, 0.851], ["O", 0.1617, 0.3215, 0.9653], ["O", 0.2223, 0.3585, 0.7345], ["O", 0.5498, 0.5437, 0.9651], ["O", 0.6975, 0.7745, 0.9058], ["Sr", 0.1809, 0.6319, 0.5792], ["Ca", 0.3404, 0.5047, 0.9469], ["Sr", 0.2152, 0.3098, 0.5692], ["Ca", 0.7795, 0.6299, 0.8979], ["O", 0.1634, 0.8673, 0.9651], ["O", 0.741, 0.2281, 0.6851], ["O", 0.6823, 0.3081, 0.9651], ["Ca", 0.257, 0.9928, 0.6197]]}, "definitions": "The barrier for holes is the channel's valence edge less the insulator's, and that for electrons is the insulator's conduction edge less the channel's. By our own rule, the glass's valence edge passes over one filled level for every 20 anions, which in oxides usually puts it 0.2 to 0.7 eV under the highest, and with nitrogen can put it further. Its conduction edge passes over up to as many empty levels that are spread over fewer than ten atoms.", "run_times": ["r²SCAN and HSE06 on the channel's crystal (4 atoms): 11 s on 16 vCPUs (Intel Xeon).", "melt, quench and vibrations of the glass with PET-MAD, 6 runs (104 atoms): 2,603 to 2,677 s each on 4 vCPUs (AMD EPYC).", "r²SCAN relaxation of the glass in the DFT code, 6 runs (104 atoms): 153 to 1,244 s each on 16 vCPUs (AMD EPYC, Intel Xeon).", "levels of the glass in the DFT code, once with HSE06 and twice with dielectric-dependent PBE0, 6 runs (104 atoms): 295 to 1,127 s each on 16 vCPUs (AMD EPYC, Intel Xeon).", "melt and quench of the insulator on the channel with PET-MAD, 10 runs (287 atoms): 1,364 to 3,311 s each on 16 vCPUs (AMD EPYC).", "r²SCAN relaxation of the stack in the DFT code, 10 runs (377 atoms): 478 to 1,811 s each on 16 vCPUs (AMD EPYC, Intel Xeon)."]}